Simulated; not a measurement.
{"formula": "Na2HgF4", "space_group": "I4_1/amd", "property": "electric field gradients and quadrupole couplings", "method": {"name": "r²SCAN", "program": "dft", "known_error": "These runs use's own PAW data, which differ from the ground state's."}, "notes": ["The gradients are for atoms at rest. Vzz is the tensor's principal value of largest size. A coupling is the size of eQVzz/h, for the isotope's tabulated quadrupole moment Q (Stone, IAEA, INDC(NDS)-0833, 2021).", "Spin–orbit coupling is left out, which can move the gradients at and beside Hg. In our tests it moved some heavy elements' by next to nothing, and Bi's in Bi₂Se₃ by over half.", "We haven't compared a gradient at Hg with measurement, so the known error doesn't cover it.", "The remaining notes are on the crystal's structure and ground state.", "The gap of a halide in r²SCAN is typically 25 to 35% too narrow, by our tests."], "values": {"sites": {"Na": {"Vzz_1e21_V_per_m2": 0.77, "asymmetry": 0.8, "isotope": "23Na", "quadrupole_coupling_size_MHz": 1.93, "highest_NQR_line_MHz": 1.06}, "Hg": {"Vzz_1e21_V_per_m2": 27.4, "asymmetry": 0.0, "Vzz_axis": "along c", "isotope": "201Hg", "quadrupole_coupling_size_MHz": 257, "highest_NQR_line_MHz": 128}, "F": {"Vzz_1e21_V_per_m2": 6.47, "asymmetry": 0.28}}}, "structure": {"origin_choice": 2, "cell": {"a": 7.134, "c": 7.378}, "sites": [["Na", "8c", 0, 0, 0], ["Hg", "4b", 0, 0.25, 0.375], ["F", "16h", 0, 0.0562, 0.6988]], "relaxed_in": "r²SCAN", "starting_structure": "a calculated one from the Alexandria database"}, "ground_state": {"method": "r²SCAN", "program": "dft", "energy_above_hull_meV_per_atom": 7, "magnetic_order": "none"}, "run_times": {"this_property": ["r²SCAN single point with electric field gradients (14 atoms, 192 k-points): 36 s on 4 vCPUs (Intel Xeon)."]}}